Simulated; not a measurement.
{"formula": "CaZrCo4P4", "space_group": "P4/mmm", "property": "magnetic moments under pressure", "method": {"name": "r²SCAN, from cells of slightly less and more volume with the shape and atoms relaxed, at 0 K", "program": "dft", "known_error": "In our tests of r²SCAN on three strongly magnetic metals, the net moment's fall with pressure was within 12% of the measured one in two of them, but three times too small in YFe₂, and in 29 crystals whose d ln m/d ln V was 1 or more, another meta-GGA found no magnetic order in half, and typically differed by a factor of two in the rest."}, "notes": ["The remaining notes are on the crystal's structure and ground state.", "r²SCAN puts the magnetic metals Cr, Fe and Co too low in energy beside many of their compounds, so one that has been made can seem unstable, most of all where that element is among its competing phases.", "r²SCAN can give a metal moments that are too large, or that the real one lacks, and can choose the wrong order."], "caution": "The crystal's structure or ground state is in some doubt; see the notes after the results.", "structure": {"cell": {"a": 3.779, "c": 9.299}, "sites": [["Ca", "1a", 0, 0, 0], ["Zr", "1d", 0.5, 0.5, 0.5], ["Co", "4i", 0, 0.5, 0.2587], ["P", "2g", 0, 0, 0.3774], ["P", "2h", 0.5, 0.5, 0.1326]], "relaxed_in": "r²SCAN", "starting_structure": "a calculated one, made by putting other elements into a structure from the Materials Project or the Crystallography Open Database and relaxing it with the learned potential PET-OMat"}, "values": {"log_moment_slope_with_log_volume": 1.2, "hydrostatic_bulk_modulus_GPa": 148}, "ground_state": {"method": "r²SCAN", "program": "dft", "energy_above_hull_meV_per_atom": 26, "magnetic_order": "ferromagnetic", "kind_of_order_is_decided_in_this_method": false}, "notes_on_the_results": {"notes": ["With 2% less and more volume (steps of 0.02 in ln V), and the shape and atoms relaxed, in the same magnetic order, the pressure changes by +3.16 and −2.74 GPa, which is a bulk modulus of 148 GPa. Each 1% of volume changes a by 0.29% and c by 0.41%.", "The integral of the spin density's size, which is 0.37 μB per atom, changes by −2.51% when squeezed and by +2.28% when stretched, so d ln m/d ln V is 1.20. The net moment changes by −0.078 and +0.073 μB per formula unit.", "The remaining notes are on the crystal's structure and ground state.", "The magnetic order is undecided, since the lowest states are too close to rank with confidence."]}, "run_times": {"this_property": ["r²SCAN relaxation in a fixed cell, 7 runs (10 atoms, 648 k-points, spin-polarised): from 17 s (3 steps) to 22 s (4 steps) on 16 vCPUs, summing to 2.4 min."]}}